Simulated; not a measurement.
{"material": "amorphous Si₈₈Ti₁₂ oxide", "family": "silicate glasses and oxynitrides", "design": {"base": "Si", "second": "Ti", "second_percent": 12, "third": null, "third_percent": 0, "fourth": null, "fourth_percent": 0, "nitrogen": 0}, "nominal_atomic_percent": {"O": 66.67, "Si": 29.33, "Ti": 4.0}, "method": "One cell of this glass, which learned potentials quenched from the melt and DFT then relaxed. One cell's values scatter about the glass's. Springs kept the hot anions from pairing. So fast a quench leaves more disorder than a real glass has, and the composition may really crystallise or unmix. VASP then calculated the cells in r²SCAN+rVV10 at one k-point, without spin. A cell counts as relaxed if no force is over 0.15 eV/Å. A learned potential proposes how the ions follow a strain or a field, and directions in which it slides are pinned. That can leave one cell's modulus a fifth too high. The moduli are Voigt's averages, an upper bound. Neighbours are counted within 1.32 times the cation's usual distance to its three nearest anions, and their means are over the cations. The mean bond length averages each kind of bond's median. The formation energy is from the elements' crystals and molecules, whose runs had their own cutoff and k-meshes, with no correction. The electrons' responses are plain r²SCAN's. The spectrum is of independent electrons on a finer mesh, with the empty bands raised by HSE06's shift. Tauc's line is fitted where α is 30,000 to 100,000 per cm, and no gap is given where it ends well below the cells' lowest transitions. The index is at 633 nm, from ε∞ in a finite field, with that spectrum's dispersion.", "check_against_measurements": {"summary": "Against measurements on dense films and bulk glasses of oxides and oxynitrides, this method's mean error, and its root-mean-square error in a change, were: density 1% low and 5% (45 cases); Young's modulus 18% low and 21% (29 cases); index 1% high and 3% (34 cases); dielectric constant κ 3% low and 37% (76 cases); Tauc gap 13% low and 23% (31 cases, and 1 with no value). Over amorphous materials of all sorts, they were 1% high and 2% for 50 bond lengths, and 1% high and 13% for 53 coordination numbers. No formation energy or thermal conductivity was compared.", "properties": {"density": {"bar": "met", "least_change_taken_as_resolved": "12%"}, "Young's modulus": {"bar": "missed, with an error in a change of 21% (23% among films), against a bar of 11% and 64% for predicting no change", "least_change_taken_as_resolved": "26%"}, "refractive index": {"bar": "missed, with an error in a change of 4.1% among films, against a bar of 3.5% and 19% for predicting no change", "least_change_taken_as_resolved": "7%"}, "dielectric constant κ": {"bar": "missed, with an error in a change of 37% (45% among films), against a bar of 15% and 90% for predicting no change", "least_change_taken_as_resolved": "57%"}, "Tauc gap": {"bar": "missed, with an error in a change of 23%, against a bar of 9% and 39% for predicting no change", "least_change_taken_as_resolved": "26%"}, "mean bond length": {"bar": "missed, with an error in a change of 2.7% among films, against a bar of 2% and 22% for predicting no change", "least_change_taken_as_resolved": "4%"}, "mean coordination number": {"bar": "missed, with an error in a change of 13% (15% among films), against a bar of 10% and 69% for predicting no change", "least_change_taken_as_resolved": "17%"}}}, "atoms_in_the_cell": {"O": 66, "Si": 29, "Ti": 4}, "density_g_per_cm3": 2.337, "youngs_modulus_gpa": 55.388, "mean_coordination": 4.0, "mean_bond_length_angstrom": 1.649, "formation_energy_ev_per_atom": -2.976, "static_dielectric_constant": 4.199, "refractive_index": 1.531, "tauc_gap_ev": 5.513, "bulk_modulus_gpa": 32.22, "shear_modulus_gpa": 22.822, "electronic_dielectric_constant": 2.305, "hse06_gap_between_levels_at_gamma_ev": 5.481, "failures": [], "structure_from_the_learned_potential": {"cubic_cell_side_angstrom": 11.383, "positions_angstrom": {"O": [[7.706, 9.664, 5.927], [6.894, 5.212, 3.709], [1.318, 8.688, 8.333], [2.558, 3.104, 7.985], [8.992, 7.234, 2.367], [2.37, 7.335, 1.852], [5.4, 9.896, 10.565], [8.779, 6.894, 9.597], [2.506, 4.931, 1.081], [7.617, 2.682, 0.957], [7.579, 4.755, 6.145], [5.666, 3.295, 10.628], [11.363, 3.461, 4.055], [10.278, 1.18, 4.907], [1.188, 7.414, 6.112], [7.532, 8.788, 0.54], [6.976, 0.909, 6.098], [10.203, 9.141, 9.763], [6.372, 7.169, 2.158], [3.318, 10.197, 9.05], [5.788, 10.195, 7.228], [6.209, 2.975, 7.499], [5.798, 4.606, 1.44], [1.489, 4.457, 9.98], [2.337, 3.342, 5.247], [2.635, 8.372, 4.146], [4.547, 0.978, 9.97], [5.437, 5.406, 7.77], [0.8, 0.616, 1.096], [3.839, 6.758, 6.005], [7.214, 0.624, 2.747], [7.687, 5.07, 11.173], [10.163, 1.564, 11.019], [0.582, 3.18, 0.758], [3.096, 9.185, 6.562], [1.023, 9.793, 10.964], [11.336, 9.783, 6.228], [1.824, 5.323, 3.582], [1.208, 1.642, 9.695], [7.329, 0.057, 0.197], [7.655, 9.344, 3.111], [7.916, 4.596, 8.675], [4.398, 1.532, 6.208], [0.46, 7.124, 10.455], [10.289, 7.77, 7.567], [5.338, 1.512, 1.089], [10.594, 8.518, 0.871], [3.918, 7.629, 8.456], [10.337, 0.448, 7.901], [3.16, 10.958, 0.237], [2.253, 2.887, 2.702], [5.728, 10.636, 4.445], [8.748, 3.291, 4.165], [3.178, 2.591, 0.158], [10.187, 1.907, 2.323], [6.206, 7.619, 6.99], [1.72, 9.866, 2.177], [10.13, 4.823, 10.301], [5.647, 10.152, 1.762], [6.167, 3.007, 4.84], [0.161, 7.899, 3.163], [7.985, 8.993, 8.443], [4.284, 5.855, 2.995], [11.179, 3.118, 8.412], [1.373, 0.88, 6.399], [11.094, 5.937, 1.374]], "Si": [[6.777, 4.488, 7.541], [11.065, 1.787, 0.963], [1.667, 10.673, 0.776], [6.94, 1.239, 1.264], [6.548, 10.534, 3.06], [1.34, 3.177, 9.032], [1.678, 8.416, 2.854], [5.846, 5.718, 2.602], [10.561, 7.339, 1.982], [7.41, 4.049, 4.687], [0.306, 8.421, 7.051], [2.176, 3.334, 1.147], [4.819, 6.836, 7.324], [10.109, 2.434, 3.876], [2.694, 7.88, 5.661], [5.898, 2.117, 6.168], [2.788, 5.874, 2.39], [8.649, 5.331, 9.904], [4.658, 2.11, 11.121], [6.945, 9.012, 7.238], [4.091, 10.834, 10.295], [6.499, 10.031, 0.35], [2.933, 8.929, 8.164], [7.676, 8.112, 2.041], [6.501, 10.788, 5.86], [1.555, 3.754, 3.915], [6.724, 3.912, 0.332], [11.31, 8.629, 10.818], [9.324, 8.183, 8.818]], "Ti": [[11.082, 0.207, 6.273], [0.278, 5.42, 11.047], [2.694, 2.114, 6.481], [10.827, 1.55, 9.278]]}}, "structure_relaxed_by_dft": {"cubic_cell_side_angstrom": 11.357, "positions_angstrom": {"O": [[7.638, 9.56, 5.93], [6.857, 5.2, 3.714], [1.271, 8.7, 8.308], [2.571, 3.079, 7.954], [8.974, 7.203, 2.367], [2.357, 7.35, 1.828], [5.398, 9.878, 10.513], [8.775, 6.906, 9.599], [2.508, 4.945, 1.052], [7.605, 2.687, 0.942], [7.535, 4.756, 6.155], [5.669, 3.313, 10.576], [0.018, 3.432, 4.077], [10.238, 1.173, 4.88], [1.166, 7.373, 6.112], [7.525, 8.753, 0.519], [6.987, 0.849, 6.081], [10.182, 9.159, 9.76], [6.356, 7.156, 2.148], [3.289, 10.169, 9.037], [5.731, 10.158, 7.228], [6.245, 2.919, 7.503], [5.771, 4.591, 1.443], [1.501, 4.446, 9.953], [2.409, 3.354, 5.215], [2.636, 8.331, 4.149], [4.541, 0.986, 9.909], [5.375, 5.329, 7.79], [0.796, 0.629, 1.08], [3.82, 6.705, 6.018], [7.183, 0.635, 2.736], [7.677, 5.092, 11.174], [10.13, 1.585, 10.975], [0.583, 3.193, 0.734], [3.083, 9.135, 6.561], [1.054, 9.753, 10.965], [11.328, 9.76, 6.148], [1.809, 5.328, 3.554], [1.197, 1.633, 9.664], [7.331, 0.054, 0.187], [7.649, 9.334, 3.087], [7.888, 4.606, 8.681], [4.419, 1.48, 6.206], [0.457, 7.111, 10.416], [10.219, 7.81, 7.542], [5.328, 1.514, 1.05], [10.57, 8.494, 0.877], [3.839, 7.571, 8.476], [10.335, 0.426, 7.854], [3.174, 10.953, 0.243], [2.267, 2.896, 2.669], [5.698, 10.585, 4.424], [8.75, 3.32, 4.169], [3.174, 2.607, 0.112], [10.164, 1.938, 2.307], [6.158, 7.563, 7.095], [1.73, 9.878, 2.204], [10.115, 4.809, 10.275], [5.639, 10.127, 1.735], [6.177, 2.973, 4.847], [0.164, 7.888, 3.17], [7.932, 9.015, 8.479], [4.263, 5.864, 2.987], [11.162, 3.109, 8.373], [1.388, 0.893, 6.363], [11.087, 5.914, 1.376]], "Si": [[6.749, 4.457, 7.554], [11.036, 1.804, 0.944], [1.681, 10.666, 0.788], [6.93, 1.243, 1.245], [6.528, 10.513, 3.041], [1.348, 3.168, 8.999], [1.677, 8.415, 2.859], [5.823, 5.711, 2.597], [10.545, 7.312, 1.988], [7.394, 4.047, 4.693], [0.279, 8.413, 7.016], [2.18, 3.345, 1.113], [4.763, 6.77, 7.365], [10.096, 2.444, 3.867], [2.677, 7.828, 5.662], [5.921, 2.069, 6.169], [2.775, 5.886, 2.366], [8.636, 5.343, 9.9], [4.654, 2.124, 11.055], [6.885, 8.971, 7.276], [4.086, 10.82, 10.26], [6.499, 10.001, 0.325], [2.893, 8.897, 8.165], [7.667, 8.089, 2.028], [6.46, 10.714, 5.85], [1.584, 3.753, 3.9], [6.71, 3.922, 0.33], [11.292, 8.615, 10.8], [9.286, 8.21, 8.82]], "Ti": [[11.075, 0.207, 6.224], [0.289, 5.409, 11.018], [2.725, 2.104, 6.446], [10.79, 1.541, 9.231]]}}, "run_times": ["melt and quench on the learned potential PET-MAD-S 1.6 (with VASP's single points, to correct its pressure), 6 runs (99 atoms): 4,666 to 8,478 s each on 4 vCPUs (AMD EPYC).", "r²SCAN+rVV10 relaxation in VASP, 6 runs (99 atoms): 265 to 2,709 s each on 16 vCPUs (AMD EPYC, Intel Xeon).", "r²SCAN response to a field in VASP, 4 runs (99 atoms): 759 to 1,898 s each on 16 vCPUs (AMD EPYC, Intel Xeon).", "r²SCAN response to a field in VASP (again, by damped steps, as the Born charges had missed their sum rule), 4 runs (99 atoms): 1,557 to 2,260 s each on 16 vCPUs (AMD EPYC, Intel Xeon).", "r²SCAN+rVV10 force constants in VASP, 4 runs (99 atoms): 568 to 784 s each on 16 vCPUs (AMD EPYC, Intel Xeon).", "r²SCAN+rVV10 elastic constants in VASP, 6 runs (99 atoms): 838 to 3,822 s each on 16 vCPUs (AMD EPYC, Intel Xeon).", "HSE06 levels in VASP, 4 runs (99 atoms): 162 to 326 s each on 16 vCPUs (AMD EPYC, Intel Xeon).", "r²SCAN optical spectrum in VASP, 4 runs (99 atoms): 366 to 592 s each on 16 vCPUs (AMD EPYC, Intel Xeon)."]}